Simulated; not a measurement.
{"property": "binding of a point defect to a dislocation", "host": "Si", "host_structure": "diamond-cubic", "dislocation": "perfect screw dislocation", "burgers_vector": "1/2⟨110⟩, 3.85 Å long", "line": "⟨110⟩", "form": "glide set, reconstructed with a double period, which in r²SCAN lies 0.08 eV/Å above the lowest form found", "defect": "V in place of Si", "series": ["Substitutes for Si, and its vacancy, at the perfect screw dislocation (glide set) in Si, by defect", "V in place of Si at the dislocations of Si, by dislocation", "Substitutional V at the perfect screw dislocation (glide set) in diamond-cubic elements, by host"], "definition": "The defect's energy in the perfect crystal less that at its best place found at the core, each over the same cell without it, so that a positive value means attraction. The defect is defined by the atoms added and removed, and may take any shape. The main value has the Fermi level at the middle of each method's own gap, and on each side the charge that HSE06 makes stable there, among those found. The cores' own bands keep their filling.", "cell": "A periodic cell of 576 atoms, 15.4 Å long along the line, has two straight dislocations of opposite sign. Each lies 19 Å from the nearest other, and the cell was strained to cancel its mean stress, except along the line. They were begun undissociated, and the cell is too small for widely split partials. One dislocation takes the defect.", "method": "Plane-wave PAW DFT in our DFT code, at 0 K, with no vibrations or spin–orbit coupling. Every run has a cutoff of 330 eV (the middle of its fade, and below the program's default for many elements) and Gaussian smearing of 0.01 eV. r²SCAN relaxed the structures, at its own lattice. The values in HSE06 and a dielectric-dependent r²SCAN hybrid (8.5% exact exchange, which is 1/ε∞ in r²SCAN) are single points on those. Each supercell's energy follows our DFT code's search for lower electronic states, magnetic ones included. The reference is a perfect supercell of 576 atoms with the same length along the line. Forces are under 0.02 eV/Å, at the k-point (¼, ¼, ¼). Charged cells have Kumagai and Oba's correction, with r²SCAN's static permittivity (a mean of 11.7), and the two cells are aligned by the potential at the atoms farthest from the cores. A charge counts only where our own test finds its carriers bound to the defect, and not spread through the cell or along a core. A carrier that only a hybrid's own relaxation would trap is missed.", "search": "At the core the learned potential PET-OMat made 63 relaxations, from unlike sites and from random leaps. At each charge of the main search another learned potential relaxed 43 starts. DFT relaxed 13 structures: the lowest of those and some sites picked for their strain or bonding, and at other charges its own lowest and some with a bond opened. The perfect crystal was searched likewise, with 9 in DFT. At the charge 0 at the core, HSE06 was also run on a structure of higher spin (6 Si at 2.45–3.06 Å, 3.5 Å from the core's middle), which in r²SCAN has 3 μB and lies 0.02 eV above the best. Each hybrid that ran at that charge takes the lower of the two, which in HSE06 is that structure.", "known_errors": "This kind of calculation missed its small check against measurements. In Si, r²SCAN binds neutral O 44% and neutral B 90% more strongly than measured, and neutral Au 53% more weakly, though measurements average over sites. A weaker check of sites, mostly against images of nitride alloys, passed with 9 of 10: in eight cases in GaN, AlN and diamond (four from one experiment) r²SCAN puts the solute on the observed side of the core, as its size alone would, and in GaN it picks the dislocation that gathers more Al, but not the one that gathers more Mg. Binding energies in other hosts, and the charge levels, are unchecked. In 15 repeats, a cell with 1.8 times the atoms changed r²SCAN's binding by 0.025 eV (3%) on average, and by up to 0.08 eV (20%) for a charged dopant in GaAs. In 5, a longer line changed it by 0.016 eV (1%) on average. In 29 random cases, two searches from different seeds, one twice as wide and neither with exchanges of atoms, gave main values within 0.05 eV in 25. For a vacancy and an interstitial in SiC they differed by 0.6 and 0.7 eV (19 and 66%). In 6 cases the energy at some charge differed by over 0.1 eV, so the other charges and the levels are less sure. On 67 bindings in 14 semiconductors, r²SCAN in VASP differed by 0.024 eV (2%) on average, and at most by 0.18 eV (43%), for Cu in InP. That leaves out five in which VASP ended in another spin state, and those in which it gave no value. In 58 tests of r²SCAN, PBEsol and RPBE on small cells, these settings gave forces within 0.5% of those at 600 eV with the default cores.", "charge": {"at_the_core": -1, "in_the_perfect_crystal": -1}, "binding_energy_eV": {"r²SCAN": 0.94, "HSE06": 1.01, "dielectric-dependent r²SCAN hybrid": 0.94}, "agreement": "All find attraction. They span 0.07 eV, or 7% of their mean size.", "by_charge": {"+1": {"r²SCAN at the core": "leaves holes in a band", "r²SCAN in the perfect crystal": "4 Si at 2.37–2.66 Å, 0.0 μB, and metastable, as freeing carriers to a band gains 0.45 eV"}, "0": {"r²SCAN at the core": "5 Si at 2.37–2.73 Å, 1.0 μB", "r²SCAN in the perfect crystal": "4 Si at 2.44 Å, 1.0 μB", "binding_eV": {"r²SCAN": 1.14, "HSE06": 1.26}}, "−1": {"r²SCAN at the core": "5 Si at 2.35–2.73 Å, 2.0 μB", "r²SCAN in the perfect crystal": "4 Si at 2.43 Å, 2.0 μB", "binding_eV": {"r²SCAN": 0.94, "HSE06": 1.01}}}, "charge_levels": {"about": "Transitions between the charges that count, in eV above the perfect crystal's valence edge, so with no shallow, hydrogen-like ones. HSE06 has only the charges that r²SCAN makes stable, or nearly so, in or near its gap, at the core or in the crystal. The core's are given only within the window in which the clean core stays neutral, as judged by the clean array's bands and by opening a bond to trap two carriers.", "r²SCAN": {"crystal's_gap": 0.77, "in_the_perfect_crystal": {"0/−1": 0.1}, "window": [0.21, 0.57], "at_the_core": {"0/−1": 0.29}, "binding_eV_with_the_Fermi_level_at_the_window's_ends": [1.02, 0.94]}, "HSE06": {"crystal's_gap": 1.15, "in_the_perfect_crystal": {"0/−1": 0.23}, "window": [0.22, 0.95], "at_the_core": {"0/−1": 0.49}, "binding_eV_with_the_Fermi_level_at_the_window's_ends": [1.26, 1.01]}}, "by_place": {"about": "r²SCAN's binding at each unlike place that it relaxed, with the charge 0 there and in the perfect crystal. It leaves out 1 where the defect didn't hold that charge or the other dislocation changed, which may be lower.", "columns": ["x from the core's middle (Å)", "y", "the clean site's volume (% over the crystal's)", "nearest atoms", "binding (eV)"], "rows": [[0.0, -0.8, 4.5, "5 Si at 2.37–2.73 Å", 1.14], [2.8, 2.1, 1.9, "6 Si at 2.45–3.06 Å, with 3 μB, for 1 in the crystal", 1.11], [0.8, 0.2, 4.7, "5 Si at 2.37–2.76 Å", 1.09], [-3.4, 0.3, -3.7, "5 Si at 2.31–2.64 Å", 0.87], [0.1, -3.5, 4.9, "6 Si at 2.37–2.96 Å", 0.87]]}, "structures_in_r²SCAN": {"about": "Of the main states. Atoms are given in Å from the guest, with z along the line, and at the core y normal to {111}. The crystal's nearest neighbours are 2.36 Å apart. A Löwdin charge depends on its basis, and suits only a comparison of the two places.", "clean_core": {"period_ang": 7.7, "in_7.70_ang_of_line": {"rings_of_3_4_5_or_7_atoms": {"5": 4, "7": 8}, "atoms_without_their_four_usual_neighbours": {}}, "shortest_and_longest_bonds_ang": {"Si–Si": [2.29, 2.52]}, "least_and_greatest_bond_angle_deg": [92, 126]}, "at_the_core": {"ang_from_the_core's_middle": 0.7, "clean_site's_Voronoi_volume_percent_over_the_crystal's": 4.5, "clean_site's_neighbours": {"Si": 4}, "electron's_potential_energy_at_the_clean_site_over_the_far_atoms'_eV": -0.15, "nearest_atoms": "5 Si at 2.35–2.73 Å", "ang_off_its_site": 0.72, "host_atoms_that_moved_over_0.3_bonds": 0, "Lowdin_charge_e": 0.69, "moment_added_to_the_cell_muB": 2.0, "guest's_Hirshfeld_moment_muB": 1.8, "charge_correction_eV": 0.06, "atoms": ["V 0.00 0.00 0.00", "Si -0.54 1.30 -1.88", "Si 0.48 -1.97 -1.38", "Si 2.33 0.99 -0.43", "Si 0.63 0.28 2.48", "Si -2.66 0.40 -0.47", "Si 0.56 -2.05 2.55", "Si 1.64 -2.83 0.62", "Si -2.79 -1.96 0.02", "Si -1.69 -2.83 -1.81", "Si -1.67 -2.76 2.06", "Si -0.77 3.56 -1.33", "Si 3.81 0.32 1.30", "Si -0.95 1.28 3.80", "Si 2.51 3.35 0.06"]}, "in_the_perfect_crystal": {"nearest_atoms": "4 Si at 2.43 Å", "ang_off_its_site": 0.0, "host_atoms_that_moved_over_0.3_bonds": 0, "Lowdin_charge_e": 0.72, "moment_added_to_the_cell_muB": 2.0, "guest's_Hirshfeld_moment_muB": 1.9, "charge_correction_eV": 0.06, "atoms": ["V 0.00 0.00 0.00", "Si 1.15 -0.81 1.98", "Si 1.15 -0.81 -1.98", "Si -2.30 -0.81 0.00", "Si 0.00 2.43 0.00", "Si 0.01 -0.01 3.86", "Si 0.01 -0.01 -3.86", "Si -3.36 -0.01 1.93", "Si -3.35 -0.01 -1.93", "Si -1.11 3.17 1.93", "Si -1.11 3.17 -1.93", "Si 2.23 3.16 0.00", "Si -2.24 -3.15 0.00", "Si 3.35 -0.01 1.94", "Si 3.35 -0.01 -1.94", "Si 1.12 -3.16 1.94", "Si 1.12 -3.16 -1.94"]}}, "run_times": ["r²SCAN relaxation of the host alone in the dipole's cell, with a search for lower electronic states, in our DFT code (576 atoms): 301 s on 32 vCPUs (AMD EPYC).", "a search of a defect's sites and shapes, with the learned potential PET-OMat, 2 runs (576 atoms): 163 to 181 s each on 16 vCPUs (AMD EPYC).", "r²SCAN relaxation of the defect in the dipole's cell, with a search for lower electronic states, in our DFT code, 13 runs (576 atoms): 52 to 164 s each on one H100.", "relaxations with a learned potential, and not DFT, 6 runs (576 atoms): 4 to 10 s each on one shared H100.", "r²SCAN relaxation of the host after the guest has left, in the dipole's cell, with a search for lower electronic states, in our DFT code, 3 runs (576 atoms): 26 to 34 s each on one H100.", "HSE06 single point of the defect in the dipole's cell, with a search for lower electronic states, in our DFT code, 3 runs (576 atoms): 99 to 111 s each on one H100.", "HSE06 single point of the host alone in the dipole's cell, with a search for lower electronic states, in our DFT code (576 atoms): 44 s on one H200.", "r²SCAN relaxation of carriers that the clean core traps, in the dipole's cell, with a search for lower electronic states, in our DFT code, 2 runs (576 atoms): 362 to 719 s each on 32 vCPUs (AMD EPYC).", "dielectric-dependent r²SCAN hybrid single point of the defect in the dipole's cell, with a search for lower electronic states, in our DFT code (576 atoms): 176 s on one H100.", "dielectric-dependent r²SCAN hybrid single point of the host alone in the dipole's cell, with a search for lower electronic states, in our DFT code (576 atoms): 59 s on one H200.", "r²SCAN relaxation of the host alone in the perfect supercell, with a search for lower electronic states, in our DFT code (576 atoms): 321 s on 32 vCPUs (AMD EPYC).", "r²SCAN relaxation of the defect in the perfect supercell, with a search for lower electronic states, in our DFT code, 9 runs (576 atoms): 48 to 272 s each on one H100.", "HSE06 single point of the defect in the perfect supercell, with a search for lower electronic states, in our DFT code, 2 runs (576 atoms): 68 to 451 s each on one H100.", "HSE06 single point of the host alone in the perfect supercell, with a search for lower electronic states, in our DFT code (576 atoms): 47 s on one H100.", "dielectric-dependent r²SCAN hybrid single point of the defect in the perfect supercell, with a search for lower electronic states, in our DFT code (576 atoms): 76 s on one H100.", "dielectric-dependent r²SCAN hybrid single point of the host alone in the perfect supercell, with a search for lower electronic states, in our DFT code (576 atoms): 56 s on one H200."]}